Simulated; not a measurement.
{"material": "amorphous Al₄₄Zr₃₄Hf₂₂ oxide", "family": "amorphous high-κ oxides", "design": {"base": "Al", "second": "Hf", "second_percent": 22, "third": "Zr", "third_percent": 34, "fourth": null, "fourth_percent": 0, "nitrogen": 0}, "nominal_atomic_percent": {"Al": 15.83, "Hf": 7.91, "O": 64.03, "Zr": 12.23}, "method": "One cell of this glass, which learned potentials quenched from the melt and DFT then relaxed. One cell's values scatter about the glass's. Springs kept the hot anions from pairing. So fast a quench leaves more disorder than a real glass has, and the composition may really crystallise or unmix. VASP then calculated the cells in r²SCAN+rVV10 at one k-point, without spin. A cell counts as relaxed if no force is over 0.15 eV/Å. A learned potential proposes how the ions follow a strain or a field, and directions in which it slides are pinned. That can leave one cell's modulus a fifth too high. The moduli are Voigt's averages, an upper bound. Neighbours are counted within 1.32 times the cation's usual distance to its three nearest anions, and their means are over the cations. The mean bond length averages each kind of bond's median. The formation energy is from the elements' crystals and molecules, whose runs had their own cutoff and k-meshes, with no correction. The electrons' responses are plain r²SCAN's. The spectrum is of independent electrons on a finer mesh, with the empty bands raised by HSE06's shift. Tauc's line is fitted where α is 30,000 to 200,000 per cm, and no gap is given where it ends well below the cells' lowest transitions. The index is at 633 nm, from ε∞ in a finite field, with that spectrum's dispersion.", "check_against_measurements": {"summary": "Against measurements on dense films and bulk glasses of oxides and oxynitrides, this method's mean error, and its root-mean-square error in a change, were: density 1% low and 5% (45 cases); Young's modulus 18% low and 21% (29 cases); index 1% high and 3% (34 cases); dielectric constant κ 3% low and 37% (76 cases); Tauc gap 13% low and 23% (31 cases, and 1 with no value). Over amorphous materials of all sorts, they were 1% high and 2% for 50 bond lengths, and 1% high and 13% for 53 coordination numbers. No formation energy or thermal conductivity was compared.", "properties": {"density": {"bar": "met", "least_change_taken_as_resolved": "12%"}, "Young's modulus": {"bar": "missed, with an error in a change of 21% (23% among films), against a bar of 11% and 64% for predicting no change", "least_change_taken_as_resolved": "26%"}, "refractive index": {"bar": "missed, with an error in a change of 4.1% among films, against a bar of 3.5% and 19% for predicting no change", "least_change_taken_as_resolved": "7%"}, "dielectric constant κ": {"bar": "missed, with an error in a change of 37% (45% among films), against a bar of 15% and 90% for predicting no change", "least_change_taken_as_resolved": "57%"}, "Tauc gap": {"bar": "missed, with an error in a change of 23%, against a bar of 9% and 39% for predicting no change", "least_change_taken_as_resolved": "26%"}, "mean bond length": {"bar": "missed, with an error in a change of 2.7% among films, against a bar of 2% and 22% for predicting no change", "least_change_taken_as_resolved": "4%"}, "mean coordination number": {"bar": "missed, with an error in a change of 13% (15% among films), against a bar of 10% and 69% for predicting no change", "least_change_taken_as_resolved": "17%"}}}, "known_limit": "In the comparison with measurements, five of nine films with much La or Zr had a calculated κ of 1.6 to 1.8 times the measured one, though two of LaLuO₃ had a third too little. So a rise in κ that comes from adding either may not be real.", "atoms_in_the_cell": {"Al": 16, "Hf": 8, "O": 66, "Zr": 13}, "density_g_per_cm3": 5.576, "youngs_modulus_gpa": 126.435, "mean_coordination": 5.73, "mean_bond_length_angstrom": 2.016, "formation_energy_ev_per_atom": -3.495, "static_dielectric_constant": 14.723, "refractive_index": 1.968, "tauc_gap_ev": 5.189, "bulk_modulus_gpa": 141.189, "shear_modulus_gpa": 46.802, "electronic_dielectric_constant": 3.77, "hse06_gap_between_levels_at_gamma_ev": 5.089, "failures": [], "structure_from_the_learned_potential": {"cubic_cell_side_angstrom": 10.703, "positions_angstrom": {"Al": [[6.211, 9.627, 0.235], [9.182, 9.352, 0.796], [7.771, 1.147, 9.749], [3.702, 0.466, 3.715], [5.396, 2.268, 10.378], [6.072, 4.069, 4.921], [6.0, 10.266, 4.7], [1.254, 5.266, 1.701], [2.184, 1.66, 6.694], [6.59, 1.391, 2.107], [4.13, 5.211, 10.117], [4.18, 3.512, 2.313], [8.84, 2.33, 4.025], [3.332, 0.161, 9.324], [0.307, 7.793, 3.053], [5.118, 6.181, 6.872]], "Hf": [[9.036, 5.188, 3.448], [1.965, 2.945, 10.172], [6.344, 7.606, 2.418], [3.28, 9.467, 6.609], [0.314, 7.417, 6.471], [1.428, 2.45, 3.753], [10.5, 0.341, 9.181], [8.554, 8.369, 8.671]], "O": [[3.357, 2.14, 3.139], [2.045, 7.552, 3.3], [10.523, 9.081, 1.971], [5.613, 0.63, 3.348], [9.991, 0.432, 0.584], [4.798, 4.438, 3.725], [8.287, 3.459, 7.07], [6.464, 5.408, 6.038], [10.661, 2.479, 9.531], [8.256, 1.595, 2.573], [3.35, 4.24, 0.89], [9.345, 6.233, 5.516], [7.977, 5.629, 9.221], [1.674, 0.623, 9.985], [10.217, 3.286, 3.366], [6.571, 0.704, 0.448], [4.466, 7.03, 3.122], [2.87, 10.146, 2.512], [6.69, 8.774, 4.19], [10.572, 4.645, 7.416], [8.677, 4.433, 1.622], [8.855, 1.28, 8.23], [4.8, 10.017, 9.862], [2.1, 4.51, 3.136], [8.508, 10.163, 9.753], [0.495, 4.195, 0.562], [4.617, 7.932, 6.873], [5.104, 8.912, 1.458], [4.304, 10.008, 4.965], [3.745, 1.816, 10.105], [1.449, 6.1, 5.505], [6.911, 10.689, 6.089], [2.277, 0.839, 5.061], [1.94, 2.838, 8.012], [7.567, 9.071, 1.409], [7.465, 7.457, 7.108], [10.647, 6.099, 2.711], [9.829, 6.93, 8.053], [0.574, 0.81, 7.151], [4.949, 6.017, 8.585], [2.955, 9.084, 8.603], [9.625, 7.912, 10.469], [8.155, 2.69, 10.561], [1.915, 9.073, 0.332], [7.748, 3.74, 4.281], [5.601, 2.735, 1.528], [9.338, 9.203, 6.587], [6.441, 6.086, 1.18], [1.364, 3.097, 5.709], [5.53, 4.019, 10.03], [1.635, 6.692, 0.79], [7.946, 6.806, 3.457], [2.649, 4.717, 9.255], [0.33, 0.634, 3.511], [0.139, 9.192, 8.669], [6.302, 1.657, 8.854], [5.725, 2.641, 5.845], [3.745, 5.311, 6.137], [10.218, 8.472, 4.496], [1.225, 2.047, 1.5], [6.669, 8.395, 9.603], [3.991, 6.976, 10.659], [1.448, 9.079, 6.03], [1.628, 6.805, 8.008], [3.391, 0.599, 7.509], [9.351, 1.523, 5.502]], "Zr": [[7.026, 1.748, 6.964], [8.432, 5.467, 7.3], [9.838, 2.728, 1.043], [3.125, 5.896, 4.225], [0.009, 10.484, 5.346], [0.926, 7.664, 9.803], [3.212, 8.095, 1.639], [10.214, 2.704, 7.34], [7.294, 4.718, 0.082], [1.181, 10.668, 1.476], [4.703, 8.026, 9.071], [1.969, 4.851, 7.287], [8.193, 8.013, 5.292]]}}, "structure_relaxed_by_dft": {"cubic_cell_side_angstrom": 10.689, "positions_angstrom": {"Al": [[6.201, 9.615, 0.229], [9.183, 9.343, 0.803], [7.757, 1.144, 9.724], [3.701, 0.483, 3.721], [5.398, 2.262, 10.349], [6.062, 4.048, 4.909], [5.988, 10.252, 4.704], [1.231, 5.268, 1.701], [2.18, 1.663, 6.682], [6.591, 1.385, 2.095], [4.127, 5.209, 10.105], [4.197, 3.506, 2.295], [8.828, 2.309, 4.012], [3.319, 0.155, 9.316], [0.308, 7.785, 3.059], [5.12, 6.163, 6.86]], "Hf": [[9.023, 5.174, 3.468], [1.978, 2.944, 10.173], [6.337, 7.607, 2.416], [3.265, 9.446, 6.609], [0.31, 7.406, 6.463], [1.435, 2.46, 3.744], [10.487, 0.34, 9.161], [8.542, 8.35, 8.669]], "O": [[3.366, 2.147, 3.113], [2.042, 7.548, 3.308], [10.527, 9.069, 1.972], [5.614, 0.633, 3.348], [9.981, 0.413, 0.579], [4.792, 4.432, 3.714], [8.293, 3.458, 7.033], [6.463, 5.387, 6.024], [10.66, 2.475, 9.516], [8.263, 1.591, 2.541], [3.352, 4.228, 0.887], [9.327, 6.215, 5.511], [7.961, 5.649, 9.221], [1.669, 0.633, 9.98], [10.202, 3.281, 3.385], [6.558, 0.703, 0.434], [4.467, 7.031, 3.123], [2.863, 10.144, 2.522], [6.676, 8.768, 4.172], [10.57, 4.656, 7.433], [8.673, 4.431, 1.624], [8.853, 1.291, 8.223], [4.797, 10.005, 9.83], [2.077, 4.509, 3.131], [8.496, 10.156, 9.724], [0.493, 4.192, 0.56], [4.602, 7.91, 6.86], [5.093, 8.911, 1.451], [4.293, 9.999, 4.968], [3.744, 1.804, 10.101], [1.446, 6.091, 5.495], [6.902, 10.629, 6.104], [2.302, 0.883, 5.04], [1.96, 2.832, 8.006], [7.562, 9.062, 1.404], [7.445, 7.438, 7.108], [10.619, 6.098, 2.712], [9.821, 6.922, 8.044], [0.573, 0.815, 7.134], [4.94, 5.999, 8.571], [2.935, 9.062, 8.605], [9.636, 7.919, 10.457], [8.141, 2.685, 10.538], [1.93, 9.079, 0.329], [7.723, 3.712, 4.25], [5.621, 2.74, 1.514], [9.322, 9.175, 6.596], [6.414, 6.082, 1.174], [1.314, 3.094, 5.714], [5.522, 4.013, 10.012], [1.637, 6.69, 0.803], [7.906, 6.775, 3.468], [2.636, 4.721, 9.257], [0.316, 0.639, 3.526], [0.149, 9.179, 8.643], [6.297, 1.657, 8.821], [5.727, 2.605, 5.819], [3.745, 5.292, 6.13], [10.186, 8.464, 4.49], [1.218, 2.05, 1.513], [6.66, 8.384, 9.599], [3.983, 6.971, 10.643], [1.435, 9.08, 6.022], [1.64, 6.803, 7.984], [3.369, 0.587, 7.505], [9.274, 1.491, 5.501]], "Zr": [[7.047, 1.726, 6.935], [8.429, 5.458, 7.304], [9.821, 2.732, 1.034], [3.123, 5.887, 4.216], [10.663, 10.467, 5.35], [0.953, 7.668, 9.782], [3.208, 8.095, 1.643], [10.212, 2.716, 7.332], [7.279, 4.718, 0.092], [1.186, 10.66, 1.478], [4.699, 8.013, 9.055], [1.977, 4.845, 7.284], [8.16, 7.997, 5.292]]}}, "run_times": ["melt and quench on the learned potential PET-MAD-S 1.6 (with VASP's single points, to correct its pressure), 6 runs (100 to 103 atoms): 6,050 to 7,315 s each on 4 vCPUs (AMD EPYC).", "r²SCAN+rVV10 relaxation in VASP, 6 runs (100 to 103 atoms): 313 to 442 s each on 16 vCPUs (AMD EPYC).", "r²SCAN response to a field in VASP, 4 runs (100 to 103 atoms): 1,290 to 1,827 s each on 16 vCPUs (AMD EPYC).", "r²SCAN+rVV10 force constants in VASP, 4 runs (100 to 103 atoms): 525 to 835 s each on 16 vCPUs (AMD EPYC, Intel Xeon).", "r²SCAN+rVV10 elastic constants in VASP, 6 runs (100 to 103 atoms): 805 to 1,222 s each on 16 vCPUs (AMD EPYC).", "HSE06 levels in VASP, 4 runs (100 to 103 atoms): 169 to 242 s each on 16 vCPUs (AMD EPYC).", "r²SCAN optical spectrum in VASP, 4 runs (100 to 103 atoms): 587 to 1,039 s each on 16 vCPUs (AMD EPYC)."]}